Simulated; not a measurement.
{"formula": "HfS3", "space_group": "Cmcm", "property": "point defect", "of": {"defect": "As on S's site", "site": ["S", "8g", 0.2042, 0.9111, 0.25]}, "method": {"name": "DD-RSH-CAM supercell at one k-point, with the atoms held where r²SCAN+rVV10 left them after a search in PBEsol, and corrected for its size", "program": "VASP 6.6.1, with our DFT code for the band gap and the permittivities, and pydefect 0.10.1 for the correction", "known_error": "Four deep acceptors' levels were 0.4 to 1.2 eV deeper than measured."}, "notes": ["Charges from +3 to −1 were calculated, in a supercell of 48 atoms whose images lie 10.1 Å apart. There, at one mean-value k-point, away from Γ, VASP relaxed 21 defect structures with PBEsol, and then, with r²SCAN+rVV10, the best at each charge that the defect held. A relaxation stops, often at its first step in the second functional, once it is predicted to gain under 4 meV more in the first or 8 meV in the second, and that gain is counted. One that runs out of steps may have up to 50 meV left. The size correction (after Kumagai and Oba) uses a static permittivity of 5.5 to 14.3 by axis. Of two sites it is on the one that is lowest at a charge of −1, by 0.92 eV in PBEsol. Its other charges were started only there, and on another site its levels may differ.", "Only the nearest neighbours are listed, so longer bonds may be left out.", "The remaining notes are on the crystal's structure and ground state.", "The gap in r²SCAN+rVV10 is typically 20 to 30% too narrow, by our tests."], "caution": "Some of these results are doubtful; see the notes after them.", "values": {"host_band_gap_eV": 2.1, "stable_charges": [3, 2, 1, 0, -1], "transition_levels": [{"charges": "+3/+2", "above_valence_band_eV": 0.32, "below_conduction_band_eV": 1.78}, {"charges": "+2/+1", "above_valence_band_eV": 0.54, "below_conduction_band_eV": 1.56}, {"charges": "+1/0", "above_valence_band_eV": 1.05, "below_conduction_band_eV": 1.05}, {"charges": "0/-1", "above_valence_band_eV": 1.43, "below_conduction_band_eV": 0.67}]}, "structure": {"cell": {"a": 5.1, "b": 18.193, "c": 3.596}, "sites": [["Hf", "4c", 0, 0.1742, 0.25], ["S", "4c", 0, 0.7239, 0.25], ["S", "8g", 0.2042, 0.9111, 0.25]], "relaxed_in": "r²SCAN+rVV10", "starting_structure": "a calculated one from the Alexandria database"}, "ground_state": {"method": "r²SCAN+rVV10", "program": "our DFT code", "energy_above_hull_meV_per_atom": 8, "magnetic_order": "none"}, "notes_on_the_results": {"notes": ["VASP then ran DD-RSH-CAM on five of the defect's structures and on the perfect cell, with the atoms held. Those are the states that were stable in r²SCAN or might become so, and the hybrid hasn't tested any other charge. The valence-band top is the perfect cell's highest level, moved by r²SCAN's step from its k-point to the true top, and the gap of 2.1 eV is DD-RSH-CAM's by our DFT code. These values leave out spin–orbit coupling, which hardly changes the ground state's gap. DD-RSH-CAM's share of exact exchange falls from 100% at short range to 15% at long range, which is the inverse of the crystal's electronic permittivity, and is half way between at 0.4 Å. Where a band edge is made of d levels whose shell isn't full, DD-RSH-CAM's gap can be far too wide: by 1 to 3 eV in the monoxides from MnO to NiO (Liu et al., 2020, J. Phys.: Condens. Matter 32, 015502). In our tests it is 0.7 eV too wide in TiO₂, whose shell is empty, and in LiCoO₂, whose cobalt has no moment, it is 6.5 eV where HSE06 gives 4.2.", "As the Fermi level rises through the gap, the defect's charge goes from +3 to +2, then +1, then 0, then −1. (+3/+2) lies 0.32 eV above the valence-band top and 1.78 eV below the conduction-band bottom. (+2/+1) lies 0.54 eV above the valence-band top and 1.56 eV below the conduction-band bottom. (+1/0) lies 1.05 eV above the valence-band top and 1.05 eV below the conduction-band bottom. (0/−1) lies 1.43 eV above the valence-band top and 0.67 eV below the conduction-band bottom.", "Counting from the valence-band top, the study from r²SCAN+rVV10's energies, in HSE06's gap of 1.8 eV, has (+3/+2) at 0.06 eV; (+2/+1) at 0.34 eV; (+1/0) at 0.80 eV; (0/−1) at 1.20 eV. That puts (+3/+2) 1.73 eV, (+2/+1) 1.45 eV, (+1/0) 0.99 eV and (0/−1) 0.59 eV below HSE06's conduction-band bottom.", "At a charge of −1, it has 1 S at 2.29 Å and 2 Hf at 2.66 Å, where S had 1 S at 2.08 Å and 2 Hf at 2.59 Å. At a charge of 0, with one unpaired electron and 50% of the atoms' spin on one As, it has 1 S at 2.23 Å, where S had 1 S at 2.08 Å. At a charge of +1, it has 2 S at 2.23 to 2.42 Å, where S had 1 S at 2.08 Å, and lies 0.9 Å off the site. At a charge of +2, with one unpaired electron and 60% of the atoms' spin on one As, it has 2 S at 2.21 to 2.39 Å, where S had 1 S at 2.08 Å, and lies 1.1 Å off the site. At a charge of +3, it has 3 S at 2.23 to 2.42 Å, where S had 1 S at 2.08 Å, and lies 1.6 Å off the site, and one S atom has moved 0.8 Å towards the defect's site.", "The charge +2 is stable by only 0.11 eV, which is within this method's error, so it may not be stable at all.", "The remaining notes are on the crystal's structure and ground state.", "The crystal lies 8 meV per atom above another structure of this formula, one from the Materials Project in space group P2_1/m."]}, "run_times": {"this_property": ["Our DFT code, r²SCAN DFPT permittivity and Born charges with their ground state (8 atoms, 140 k-points, 480-point k-mesh for the density and further k-points of its own for the field's response): 40 s on 16 vCPUs (AMD EPYC).", "Our DFT code, RPA@r²SCAN dielectric matrix at one q-point with its ground state (8 atoms, 9 k-points, 696 empty bands, 150 eV screening cutoff): 13 s on 16 vCPUs (AMD EPYC).", "Our DFT code, DD-RSH-CAM single point (8 atoms, 96 k-points): 52 s on 16 vCPUs (AMD EPYC).", "Our DFT code, DD-RSH-CAM's screened stand-in single point with band energies (8 atoms, 96 k-points, bands at 1 k-point): 61 s on 16 vCPUs (AMD EPYC).", "Our DFT code, r²SCAN single point, 2 runs (8 atoms): 8 s (60 k-points) and 10 s (224 k-points) on 4 vCPUs (AMD EPYC).", "Our DFT code, r²SCAN single point with band energies, 2 runs (8 atoms, 60 k-points): 6 s (bands at 4 k-points) and 10 s (bands at 68 k-points) on 4 vCPUs (AMD EPYC).", "Our DFT code, HSE06 single point with band energies (8 atoms, 96 k-points, bands at 1 k-point): 47 s on 16 vCPUs (AMD EPYC).", "Our DFT code, r²SCAN single point with band energies (8 atoms, 140 k-points, bands at 4 k-points): 5 s on 4 vCPUs (AMD EPYC).", "Our DFT code, r²SCAN DFPT Γ-point phonons, permittivity and Born charges with their ground state (8 atoms, 140 k-points, 480-point k-mesh for the density and further k-points of its own for the field's response): 55 s on 16 vCPUs (AMD EPYC).", "pydefect, finite-size charge corrections, 27 runs: 2 to 4 s each on 4 vCPUs (AMD EPYC), summing to 74 s.", "Its runs, timed or not, include those on the perfect crystal, and the semilocal search for the defect's structures."]}}